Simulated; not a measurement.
{"material": "amorphous SiO₂/largely crystalline HfO₂ with an oxide layer of 75% Ga and 25% Sm", "family": "dipole layers between amorphous silica and largely crystalline hafnia", "design": {"dopant": "Ga", "codopant": "Sm", "share": 25}, "added_cations_1e14_per_cm2": {"Ga": 5.44, "Sm": 1.81}, "method": "Learned potentials made this structure. NEP89 quenched the two films, and PET-MAD relaxed them, and then, with every mass set to 25 u, melted the middle of the stack at 5000 K, held it at 3200 K for 4.5 ps, cooled it to 1400 K in 9 ps and then to 100 K, and relaxed it. r²SCAN in our DFT code at 500 eV (PAW, Γ point, dipole correction) then relaxed it for up to 12 steps, towards 0.12 eV/Å. Atoms tagged 0 stayed where the potentials put them, and those tagged 2 moved as one body. The undoped stacks' and crystalline oxides' values were calculated beforehand in our DFT code, with the same PAW files. A threshold shift is the vacuum step of a blank, which is the same stack with a layer of HfO₂, less this stack's. The learned potential is poor for open 4f shells, so it melted Y in place of Sm, and only the DFT relaxation tells the two apart. There Sm is trivalent, with its 4f electrons held in the core, so their levels are left out of the gap.", "check_against_measurements": "This method missed its check: for six elements, differences between mean shifts were 0.32 V off, where 0.25 was allowed and predicting no change gives 0.44. That supports a large change's direction, and not its size. The other quantities are unchecked. No measured shift was compared for Ga. No measured shift was compared for Sm.", "limits": "There is no silicon channel, gate metal or fixed charge, and the layer was put at the interface by hand. The potentials have no explicit long-range electrostatics. PET-MAD's energies favour large dipoles more than r²SCAN's do, so it probably exaggerates differences between layers. The slab's free faces can set its gap. The melt's height is fixed by an assumed volume for each oxide, which the added thickness mostly repeats.", "note": "This is one small glass. Its step scatters from glass to glass by 0.6 to 1.2 V, depending on the layer, so only the mean of many is a prediction. A state's shares are as our DFT code divides it among the atoms, and another division would give other shares.", "caution": "Some of these results are doubtful; see the notes after them.", "zero_of_the_shifts": "The blank only adds HfO₂ to HfO₂, which should shift nothing, yet its vacuum step lies 0.26 ± 0.05 V from that of the stack with no layer, for an unknown cause. So the zero of these shifts is unsure by about that much, and those from the blank were mostly more negative than the measured ones. This layer's mean shift is negative from the blank and positive from the stack with no layer, so the calculation doesn't show which way it moves a threshold.", "threshold_shift_of_all_cells_V": {"mean": -0.118, "standard_error": 0.086, "cells": 127, "mean_from_the_stack_with_no_layer": 0.145}, "r2SCAN": {"vacuum_step_hafnia_less_silica_eV": -0.936, "slab_gap_eV": 3.942, "highest_filled_state_shares": {"Si": 0.0, "O": 0.95, "Hf": 0.04, "Ga": 0.0, "Sm": 0.0}, "lowest_empty_state_shares": {"Si": 0.06, "O": 0.59, "Hf": 0.07, "Ga": 0.26, "Sm": 0.02}, "threshold_shift_V": -0.604, "largest_force_left_eV_per_angstrom": 0.054, "dopants": {"Ga": {"effective_coordination_number": 3.98, "oxygen_bond_angstrom": 1.862, "share_of_its_oxygens_on_Si": 0.5, "share_of_its_oxygens_on_Hf": 0.59}, "Sm": {"effective_coordination_number": 5.17, "oxygen_bond_angstrom": 2.305, "share_of_its_oxygens_on_Si": 0.5, "share_of_its_oxygens_on_Hf": 0.67}}, "Si_O_Si_bridges": 39, "oxygens_on_one_Si": 18, "O_O_bonds": 0}, "structure_from_the_learned_potentials": {"cell_angstrom": [10.5, 10.5, 29.0], "elements": "Si O Si O O O O Si Si Si O Si Si O O O O O Si O O O Si Si O O Si O O Si Si O Si O O O O O Si O O Si O O O O O Si Si O O O O Si Si O O O O O O Si Si O O O O Si O Si O O O Hf Hf O Hf Hf O Hf Hf O O O O O O O O O Hf Hf Hf O O O O O O O Hf Hf Hf Hf O O O O Hf O O O Hf O O Hf O O O O O Hf O O O O O Hf O O O O Hf O Hf Hf Hf Hf O O O O O Hf Ga Ga O O O Sm Ga O O Ga O O O Ga Sm O O O O Ga", "tags": "11111001000011011001110101010110000100111000010100101100000111001011101122211121121121111122211112121112121211111212221211212212111211111211122111111111111111111111", "positions_angstrom": [[6.416, 6.83, 9.638], [9.086, 2.378, 14.614], [1.89, 4.386, 10.624], [7.055, 1.602, 12.693], [7.308, 0.322, 9.924], [4.228, 0.771, 5.992], [3.615, 0.023, 8.346], [10.225, 6.238, 10.099], [8.544, 1.323, 6.107], [1.654, 8.799, 6.612], [7.317, 7.693, 6.089], [6.32, 3.353, 6.144], [1.286, 8.989, 16.017], [7.283, 3.294, 9.987], [10.498, 6.438, 8.533], [6.921, 8.262, 10.066], [9.199, 4.994, 10.248], [3.289, 8.769, 6.442], [4.272, 9.977, 6.961], [9.673, 7.578, 10.784], [5.202, 5.173, 13.233], [1.974, 7.601, 15.473], [1.027, 1.058, 5.823], [5.89, 3.092, 9.152], [3.034, 5.487, 8.008], [4.94, 2.183, 10.082], [7.544, 6.204, 6.731], [8.001, 5.404, 14.904], [8.376, 9.32, 7.972], [6.993, 9.566, 10.966], [7.802, 4.552, 10.854], [3.107, 3.1, 7.118], [0.102, 6.146, 6.953], [7.594, 2.522, 5.559], [7.888, 10.376, 5.692], [10.098, 1.711, 11.707], [9.104, 5.886, 6.424], [1.35, 9.315, 8.153], [0.29, 0.463, 10.946], [9.853, 10.5, 9.725], [1.029, 5.743, 10.884], [2.081, 4.222, 7.653], [1.308, 1.248, 7.428], [0.946, 4.78, 6.645], [2.177, 1.953, 5.045], [1.872, 3.391, 11.851], [8.712, 1.345, 7.752], [9.627, 8.562, 12.075], [7.343, 9.203, 6.692], [6.665, 4.953, 6.151], [4.647, 1.677, 13.164], [1.139, 9.95, 5.565], [8.222, 9.408, 12.009], [4.069, 5.543, 9.234], [8.544, 0.18, 8.876], [5.803, 9.532, 7.083], [6.145, 2.661, 7.622], [0.892, 7.412, 6.303], [7.179, 6.339, 8.31], [9.618, 7.728, 13.437], [1.514, 3.776, 9.136], [6.065, 1.534, 14.044], [2.012, 0.276, 8.54], [4.918, 3.121, 5.307], [3.409, 5.008, 10.599], [10.025, 1.533, 5.463], [1.696, 0.692, 10.104], [4.4, 6.351, 14.078], [5.267, 4.54, 8.91], [3.613, 2.255, 5.818], [4.812, 6.962, 9.409], [0.34, 9.668, 11.955], [2.086, 9.625, 22.106], [9.092, 7.953, 23.237], [0.353, 5.517, 21.628], [7.364, 3.59, 20.622], [9.105, 2.647, 21.039], [9.086, 7.199, 15.282], [9.101, 4.527, 22.134], [1.799, 5.529, 16.212], [5.54, 7.972, 19.539], [7.342, 6.708, 23.364], [0.182, 1.104, 16.86], [7.227, 1.058, 20.873], [5.59, 1.561, 22.811], [4.092, 9.35, 16.035], [3.178, 5.409, 14.659], [5.951, 7.172, 17.754], [7.344, 8.863, 19.853], [0.493, 3.854, 16.957], [3.833, 0.226, 22.644], [7.334, 0.225, 22.655], [5.589, 7.962, 23.23], [0.307, 8.902, 19.619], [3.808, 3.731, 20.279], [8.696, 6.779, 17.47], [10.459, 5.655, 15.366], [3.844, 9.148, 23.947], [7.983, 4.047, 12.429], [9.092, 1.557, 22.827], [0.205, 0.322, 18.788], [1.879, 2.364, 16.791], [5.921, 8.548, 16.255], [3.853, 5.52, 21.627], [3.917, 6.288, 19.677], [2.091, 1.561, 22.809], [7.404, 6.196, 19.688], [2.081, 7.054, 21.43], [5.956, 2.602, 17.157], [3.836, 1.277, 20.905], [9.127, 1.537, 19.288], [5.805, 1.879, 19.012], [2.114, 2.536, 21.04], [5.603, 4.534, 22.124], [7.859, 3.965, 17.199], [0.332, 0.223, 22.654], [5.583, 7.053, 21.424], [3.842, 6.706, 23.367], [3.678, 8.908, 19.401], [0.338, 9.143, 23.955], [5.393, 6.93, 15.2], [7.406, 0.336, 18.959], [7.332, 9.146, 23.955], [0.241, 6.349, 19.746], [2.102, 4.531, 22.125], [0.343, 6.702, 23.374], [2.048, 6.584, 17.811], [7.357, 5.518, 21.626], [0.374, 3.565, 20.58], [5.584, 9.948, 11.621], [3.845, 7.659, 13.277], [5.591, 9.626, 22.095], [3.676, 10.382, 17.852], [8.954, 9.745, 18.092], [9.322, 3.963, 15.883], [9.075, 7.692, 19.327], [5.589, 2.565, 20.988], [2.088, 7.957, 23.235], [5.697, 9.747, 18.058], [5.588, 4.476, 17.921], [0.573, 1.024, 20.798], [9.095, 7.05, 21.429], [9.086, 9.621, 22.109], [1.92, 7.658, 19.416], [3.144, 8.816, 14.449], [6.79, 4.557, 13.879], [6.171, 2.999, 14.859], [7.716, 8.664, 15.481], [6.78, 5.801, 10.858], [3.265, 3.466, 13.406], [5.42, 1.223, 11.488], [10.202, 8.81, 15.968], [2.063, 2.786, 14.929], [3.939, 4.757, 18.646], [7.458, 1.284, 17.128], [1.801, 9.391, 17.533], [4.12, 1.634, 16.857], [8.806, 2.294, 12.79], [8.816, 0.176, 15.88], [2.162, 1.231, 18.634], [6.383, 0.302, 14.967], [1.828, 10.028, 14.868], [2.922, 4.113, 17.318], [7.182, 5.598, 17.92]]}, "structure_after_r2SCAN": {"cell_angstrom": [10.5, 10.5, 29.0], "elements": "Si O Si O O O O Si Si Si O Si Si O O O O O Si O O O Si Si O O Si O O Si Si O Si O O O O O Si O O Si O O O O O Si Si O O O O Si Si O O O O O O Si Si O O O O Si O Si O O O Hf Hf O Hf Hf O Hf Hf O O O O O O O O O Hf Hf Hf O O O O O O O Hf Hf Hf Hf O O O O Hf O O O Hf O O Hf O O O O O Hf O O O O O Hf O O O O Hf O Hf Hf Hf Hf O O O O O Hf Ga Ga O O O Sm Ga O O Ga O O O Ga Sm O O O O Ga", "tags": "11111001000011011001110101010110000100111000010100101100000111001011101122211121121121111122211112121112121211111212221211212212111211111211122111111111111111111111", "positions_angstrom": [[6.414, 6.84, 9.635], [9.292, 2.521, 14.562], [1.869, 4.382, 10.61], [7.191, 1.627, 12.697], [7.323, 0.322, 9.938], [4.228, 0.771, 5.992], [3.615, 0.023, 8.346], [10.251, 6.267, 10.1], [8.544, 1.323, 6.107], [1.654, 8.799, 6.612], [7.317, 7.693, 6.089], [6.32, 3.353, 6.144], [1.548, 9.101, 15.976], [7.311, 3.326, 9.971], [10.498, 6.438, 8.533], [6.915, 8.273, 10.064], [9.226, 5.027, 10.245], [3.289, 8.769, 6.442], [4.272, 9.977, 6.961], [9.719, 7.622, 10.758], [5.427, 5.289, 13.222], [2.251, 7.716, 15.451], [1.027, 1.058, 5.823], [5.911, 3.101, 9.155], [3.034, 5.487, 8.008], [4.995, 2.191, 10.117], [7.544, 6.204, 6.731], [8.233, 5.484, 14.893], [8.376, 9.32, 7.972], [7.021, 9.558, 10.987], [7.829, 4.583, 10.839], [3.107, 3.1, 7.118], [0.102, 6.146, 6.953], [7.594, 2.522, 5.559], [7.888, 10.376, 5.692], [10.109, 1.763, 11.624], [9.104, 5.886, 6.424], [1.35, 9.315, 8.153], [0.305, 0.502, 10.912], [9.867, 10.5, 9.705], [1.067, 5.776, 10.861], [2.081, 4.222, 7.653], [1.308, 1.248, 7.428], [0.946, 4.78, 6.645], [2.177, 1.953, 5.045], [1.808, 3.398, 11.838], [8.712, 1.345, 7.752], [9.693, 8.595, 12.055], [7.343, 9.203, 6.692], [6.665, 4.953, 6.151], [4.791, 1.722, 13.189], [1.139, 9.95, 5.565], [8.258, 9.387, 12.011], [4.068, 5.533, 9.24], [8.544, 0.18, 8.876], [5.803, 9.532, 7.083], [6.145, 2.661, 7.622], [0.892, 7.412, 6.303], [7.179, 6.339, 8.31], [9.773, 7.772, 13.411], [1.503, 3.777, 9.124], [6.209, 1.592, 14.055], [2.012, 0.276, 8.54], [4.918, 3.121, 5.307], [3.415, 4.963, 10.602], [10.025, 1.533, 5.463], [1.713, 0.72, 10.086], [4.632, 6.474, 14.057], [5.268, 4.538, 8.908], [3.613, 2.255, 5.818], [4.806, 6.953, 9.42], [0.368, 9.734, 11.943], [2.367, 9.708, 22.06], [9.373, 8.037, 23.19], [0.634, 5.6, 21.582], [7.646, 3.684, 20.578], [9.389, 2.735, 21.003], [9.321, 7.278, 15.289], [9.383, 4.611, 22.087], [2.051, 5.659, 16.191], [5.815, 8.074, 19.498], [7.624, 6.792, 23.318], [0.461, 1.25, 16.832], [7.506, 1.154, 20.831], [5.872, 1.645, 22.764], [4.324, 9.48, 16.013], [3.402, 5.538, 14.624], [6.235, 7.291, 17.709], [7.62, 8.963, 19.812], [0.75, 3.996, 16.988], [4.114, 0.309, 22.597], [7.616, 0.309, 22.608], [5.871, 8.045, 23.183], [0.583, 9.008, 19.57], [4.09, 3.821, 20.223], [8.968, 6.87, 17.442], [10.711, 5.746, 15.331], [4.126, 9.231, 23.9], [8.051, 4.098, 12.408], [9.374, 1.641, 22.78], [0.465, 0.436, 18.745], [2.139, 2.51, 16.788], [6.16, 8.688, 16.215], [4.134, 5.604, 21.58], [4.206, 6.391, 19.634], [2.373, 1.645, 22.762], [7.672, 6.294, 19.643], [2.362, 7.138, 21.383], [6.212, 2.712, 17.137], [4.126, 1.353, 20.858], [9.388, 1.645, 19.238], [6.068, 1.974, 18.978], [2.391, 2.597, 20.964], [5.884, 4.618, 22.077], [8.125, 4.068, 17.163], [0.613, 0.307, 22.607], [5.864, 7.137, 21.378], [4.124, 6.79, 23.321], [3.941, 9.017, 19.377], [0.619, 9.227, 23.908], [5.619, 7.054, 15.178], [7.678, 0.44, 18.912], [7.613, 9.23, 23.909], [0.518, 6.451, 19.703], [2.383, 4.615, 22.079], [0.624, 6.786, 23.327], [2.326, 6.723, 17.779], [7.639, 5.601, 21.58], [0.656, 3.652, 20.537], [5.642, 9.973, 11.673], [4.082, 7.771, 13.238], [5.873, 9.71, 22.048], [3.934, 10.508, 17.85], [9.23, 9.855, 18.055], [9.603, 4.063, 15.869], [9.351, 7.796, 19.294], [5.877, 2.658, 20.957], [2.37, 8.04, 23.189], [5.951, 9.858, 18.028], [5.855, 4.587, 17.872], [0.822, 1.112, 20.76], [9.377, 7.134, 21.382], [9.367, 9.704, 22.063], [2.19, 7.765, 19.397], [3.408, 8.935, 14.425], [6.975, 4.649, 13.925], [6.357, 3.066, 14.848], [7.958, 8.746, 15.454], [6.794, 5.814, 10.845], [3.409, 3.595, 13.286], [5.553, 1.252, 11.515], [10.473, 8.863, 15.954], [2.224, 2.971, 14.924], [4.214, 4.87, 18.607], [7.706, 1.392, 17.082], [2.06, 9.565, 17.477], [4.357, 1.752, 16.838], [8.911, 2.396, 12.767], [9.094, 0.292, 15.77], [2.419, 1.393, 18.662], [6.531, 0.357, 14.974], [2.052, 10.121, 14.792], [3.201, 4.253, 17.267], [7.446, 5.705, 17.876]]}, "notes_on_the_results": {"known_limit": "Where our DFT code holds a lanthanide's 4f shell in the core, it uses pslibrary's PAW files with an added f projector. That projector was set by agreement with VASP, so a repeat in VASP isn't wholly independent. "}, "run_times": ["melt and quench of 2 cells with the learned potential PET-MAD, 64 runs (164 atoms): 2,119 to 5,181 s each on 4 vCPUs (AMD EPYC, Intel Xeon).", "r²SCAN relaxation in our DFT code, 128 runs (164 atoms): 123 to 855 s each on 16 vCPUs (AMD EPYC, Intel Xeon).", "HSE06 single point in our DFT code, 4 runs (164 atoms): 440 to 937 s each on 16 vCPUs (AMD EPYC, Intel Xeon)."]}